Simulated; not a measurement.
{"material": "amorphous SiO₂/largely crystalline HfO₂ with an oxide layer of 75% Dy and 25% Sc", "family": "dipole layers between amorphous silica and largely crystalline hafnia", "design": {"dopant": "Sc", "codopant": "Dy", "share": 75}, "added_cations_1e14_per_cm2": {"Dy": 5.44, "Sc": 1.81}, "method": "Learned potentials made this structure. NEP89 quenched the two films, and PET-MAD relaxed them, and then, with every mass set to 25 u, melted the middle of the stack at 5000 K, held it at 3200 K for 4.5 ps, cooled it to 1400 K in 9 ps and then to 100 K, and relaxed it. r²SCAN in our DFT code at 500 eV (PAW, Γ point, dipole correction) then relaxed it for up to 12 steps, towards 0.12 eV/Å. Atoms tagged 0 stayed where the potentials put them, and those tagged 2 moved as one body. The undoped stacks' and crystalline oxides' values were calculated beforehand in our DFT code, with the same PAW files. A threshold shift is the vacuum step of a blank, which is the same stack with a layer of HfO₂, less this stack's. The learned potential is poor for open 4f shells, so it melted Y in place of Dy, and only the DFT relaxation tells the two apart. There Dy is trivalent, with its 4f electrons held in the core, so their levels are left out of the gap.", "check_against_measurements": "This method missed its check: for six elements, differences between mean shifts were 0.32 V off, where 0.25 was allowed and predicting no change gives 0.44. That supports a large change's direction, and not its size. The other quantities are unchecked. Measured with Dy alone, in other stacks: about −0.25 V from a 1 nm cap, of which an unknown share reached the interface (Van Elshocht et al., Journal of Vacuum Science and Technology B 27, 209, 2009). Measured with Sc alone, in other stacks: −0.05 V for a whole film of its oxide, with fixed charge taken out (Adachi et al., ECS Transactions 11(4), 157, 2007).", "limits": "There is no silicon channel, gate metal or fixed charge, and the layer was put at the interface by hand. The potentials have no explicit long-range electrostatics. PET-MAD's energies favour large dipoles more than r²SCAN's do, so it probably exaggerates differences between layers. The slab's free faces can set its gap. The melt's height is fixed by an assumed volume for each oxide, which the added thickness mostly repeats.", "note": "This is one small glass. Its step scatters from glass to glass by 0.6 to 1.2 V, depending on the layer, so only the mean of many is a prediction. A state's shares are as our DFT code divides it among the atoms, and another division would give other shares.", "caution": "Some of these results are doubtful; see the notes after them.", "zero_of_the_shifts": "The blank only adds HfO₂ to HfO₂, which should shift nothing, yet its vacuum step lies 0.26 ± 0.05 V from that of the stack with no layer, for an unknown cause. So the zero of these shifts is unsure by about that much, and those from the blank were mostly more negative than the measured ones.", "threshold_shift_of_all_cells_V": {"mean": -0.432, "standard_error": 0.078, "cells": 127, "mean_from_the_stack_with_no_layer": -0.169}, "r2SCAN": {"vacuum_step_hafnia_less_silica_eV": -2.1, "slab_gap_eV": 3.82, "highest_filled_state_shares": {"O": 0.94, "Si": 0.03, "Hf": 0.0, "Dy": 0.01, "Sc": 0.02}, "lowest_empty_state_shares": {"O": 0.4, "Si": 0.0, "Hf": 0.6, "Dy": 0.0, "Sc": 0.0}, "threshold_shift_V": 0.44, "largest_force_left_eV_per_angstrom": 0.07, "dopants": {"Dy": {"effective_coordination_number": 5.61, "oxygen_bond_angstrom": 2.27, "share_of_its_oxygens_on_Si": 0.58, "share_of_its_oxygens_on_Hf": 0.5}, "Sc": {"effective_coordination_number": 4.57, "oxygen_bond_angstrom": 2.09, "share_of_its_oxygens_on_Si": 0.8, "share_of_its_oxygens_on_Hf": 0.1}}, "Si_O_Si_bridges": 37, "oxygens_on_one_Si": 23, "O_O_bonds": 0}, "structure_from_the_learned_potentials": {"cell_angstrom": [10.5, 10.5, 29.0], "elements": "O O O O O O Si O O O O Si O Si O O O O O O Si Si O O O Si O O Si Si O O Si O O O Si Si O O O Si O Si O Si O O O O O Si Si Si O O Si Si O Si O Si O Si O O O Si O O O Si O Hf Hf O O Hf O Hf Hf O O Hf O O Hf O O O O O Hf Hf Hf O O O O O O Hf O Hf O O O Hf O Hf O Hf Hf Hf O O Hf O O O O O O Hf O O O O O O O O Hf O O O Hf Hf O O Hf Hf O O Dy Sc Sc O O O Dy Dy O Dy O O O O O O O Dy O Dy", "tags": "01110010100100101010101110010100001011001011010001100111001001001101110112221122112222222111111122212222122211122111112121111222112112212122211111111111111111111111", "positions_angstrom": [[5.513, 0.102, 5.712], [9.515, 0.569, 9.818], [0.017, 5.946, 12.359], [6.096, 7.346, 10.729], [1.048, 9.253, 6.475], [4.401, 6.578, 8.6], [4.354, 3.503, 9.89], [0.268, 1.223, 5.671], [7.071, 10.248, 13.065], [9.171, 1.807, 7.657], [7.974, 6.078, 5.543], [1.845, 3.745, 18.588], [6.774, 4.021, 6.521], [9.333, 6.546, 8.284], [8.974, 8.805, 12.259], [2.059, 8.61, 8.789], [1.505, 7.584, 11.158], [5.366, 3.629, 8.603], [9.561, 6.719, 9.91], [2.837, 3.448, 9.162], [5.087, 7.724, 9.548], [8.251, 4.642, 6.321], [2.006, 3.469, 11.669], [10.197, 0.932, 12.34], [0.651, 2.49, 18.454], [6.03, 10.327, 8.726], [4.247, 4.987, 6.558], [6.519, 10.482, 10.265], [10.263, 1.562, 8.809], [2.307, 8.754, 10.333], [8.074, 7.434, 7.73], [4.642, 2.486, 6.304], [9.298, 1.867, 6.037], [9.106, 3.44, 5.599], [2.233, 1.276, 12.81], [2.879, 0.58, 6.211], [7.934, 8.889, 13.501], [10.45, 5.722, 13.994], [4.71, 0.629, 8.185], [7.489, 8.835, 5.616], [8.527, 9.171, 15.015], [4.408, 0.924, 6.595], [5.449, 1.052, 15.176], [4.263, 2.204, 15.052], [7.22, 0.104, 7.672], [3.191, 2.455, 12.228], [5.75, 8.758, 8.489], [9.016, 5.047, 7.71], [2.831, 7.26, 6.655], [4.663, 3.306, 16.156], [1.748, 10.121, 10.943], [1.318, 0.357, 6.591], [1.547, 7.996, 7.382], [1.559, 3.735, 10.105], [0.65, 4.343, 14.395], [1.151, 5.286, 10.031], [7.268, 7.373, 6.296], [4.265, 6.544, 6.978], [8.103, 3.053, 14.51], [5.257, 3.793, 6.99], [1.049, 0.831, 8.128], [7.934, 4.582, 15.118], [5.643, 7.14, 6.336], [7.098, 10.354, 6.06], [4.169, 2.184, 10.948], [3.938, 8.61, 10.473], [0.276, 7.023, 7.664], [1.128, 0.158, 12.351], [4.062, 2.889, 13.557], [0.289, 2.875, 9.618], [8.124, 0.929, 5.399], [0.364, 6.412, 10.866], [7.688, 2.158, 17.562], [0.168, 1.904, 23.171], [0.169, 7.158, 23.169], [5.421, 3.057, 23.592], [10.229, 10.113, 17.748], [3.781, 0.76, 19.436], [8.922, 8.308, 23.593], [8.919, 9.743, 22.065], [0.112, 0.678, 19.398], [2.301, 8.801, 15.875], [1.913, 8.306, 23.595], [7.168, 7.16, 23.174], [7.168, 0.654, 21.584], [3.668, 0.654, 21.582], [1.918, 4.492, 22.072], [5.419, 8.308, 23.601], [8.919, 5.866, 23.542], [5.325, 4.719, 19.936], [1.952, 10.413, 19.854], [3.089, 2.568, 18.714], [5.333, 6.53, 16.043], [3.744, 6.236, 19.513], [7.276, 0.973, 19.329], [7.186, 7.491, 17.86], [7.172, 3.38, 21.777], [3.668, 5.905, 21.587], [0.172, 5.897, 21.589], [8.91, 9.941, 19.93], [0.17, 3.371, 21.78], [3.668, 7.156, 23.173], [5.416, 0.616, 23.539], [1.917, 9.741, 22.064], [4.082, 7.286, 17.759], [0.168, 8.621, 21.771], [1.921, 5.864, 23.543], [5.42, 4.497, 22.068], [2.984, 1.296, 15.482], [5.528, 8.772, 18.224], [6.45, 5.257, 14.85], [5.418, 9.745, 22.07], [8.922, 4.495, 22.071], [7.036, 6.088, 19.386], [1.925, 7.059, 19.34], [8.854, 7.229, 19.792], [3.934, 9.991, 15.608], [7.241, 10.059, 17.843], [1.916, 3.053, 23.6], [9.863, 1.075, 15.387], [3.669, 3.379, 21.783], [8.996, 1.986, 19.677], [5.525, 2.014, 19.199], [4.911, 3.602, 18.076], [5.473, 10.045, 19.922], [8.917, 0.614, 23.537], [3.669, 8.628, 21.784], [0.168, 0.647, 21.586], [10.361, 7.407, 17.7], [3.562, 6.334, 15.305], [7.167, 5.906, 21.589], [3.144, 4.826, 17.998], [8.865, 8.624, 18.312], [8.919, 3.056, 23.597], [5.417, 5.866, 23.542], [4.322, 7.067, 12.695], [7.169, 1.91, 23.167], [0.118, 6.19, 19.422], [7.168, 8.628, 21.783], [1.917, 0.611, 23.536], [3.667, 1.906, 23.168], [9.237, 3.41, 18.112], [5.457, 8.58, 16.086], [1.123, 9.507, 13.474], [1.964, 6.749, 16.816], [8.392, 10.448, 11.252], [5.382, 8.864, 12.337], [8.519, 4.565, 16.633], [8.823, 4.712, 19.606], [4.012, 9.453, 13.681], [7.637, 0.905, 15.645], [2.571, 7.724, 13.678], [4.116, 10.234, 17.754], [0.179, 9.551, 15.485], [5.479, 7.351, 19.815], [4.809, 4.632, 10.929], [1.78, 4.525, 20.035], [5.966, 5.295, 17.65], [8.845, 5.618, 14.227], [0.625, 4.8, 17.887], [0.674, 6.952, 14.784], [10.24, 2.487, 13.905], [6.78, 7.735, 13.401], [5.893, 5.808, 12.354]]}, "structure_after_r2SCAN": {"cell_angstrom": [10.5, 10.5, 29.0], "elements": "O O O O O O Si O O O O Si O Si O O O O O O Si Si O O O Si O O Si Si O O Si O O O Si Si O O O Si O Si O Si O O O O O Si Si Si O O Si Si O Si O Si O Si O O O Si O O O Si O Hf Hf O O Hf O Hf Hf O O Hf O O Hf O O O O O Hf Hf Hf O O O O O O Hf O Hf O O O Hf O Hf O Hf Hf Hf O O Hf O O O O O O Hf O O O O O O O O Hf O O O Hf Hf O O Hf Hf O O Dy Sc Sc O O O Dy Dy O Dy O O O O O O O Dy O Dy", "tags": "01110010100100101010101110010100001011001011010001100111001001001101110112221122112222222111111122212222122211122111112121111222112112212122211111111111111111111111", "positions_angstrom": [[5.513, 0.102, 5.712], [9.501, 0.54, 9.789], [0.017, 5.864, 12.261], [6.046, 7.356, 10.732], [1.048, 9.253, 6.475], [4.401, 6.578, 8.6], [4.341, 3.483, 9.87], [0.268, 1.223, 5.671], [7.014, 10.282, 13.152], [9.171, 1.807, 7.657], [7.974, 6.078, 5.543], [1.487, 3.734, 18.323], [6.774, 4.021, 6.521], [9.333, 6.546, 8.284], [8.867, 8.783, 12.305], [2.059, 8.61, 8.789], [1.479, 7.59, 11.144], [5.366, 3.629, 8.603], [9.53, 6.744, 9.903], [2.837, 3.448, 9.162], [5.062, 7.738, 9.535], [8.251, 4.642, 6.321], [1.958, 3.568, 11.604], [10.068, 0.941, 12.249], [0.303, 2.471, 18.189], [6.03, 10.327, 8.726], [4.247, 4.987, 6.558], [6.504, 10.486, 10.267], [10.263, 1.562, 8.809], [2.279, 8.781, 10.321], [8.074, 7.434, 7.73], [4.642, 2.486, 6.304], [9.298, 1.867, 6.037], [9.106, 3.44, 5.599], [2.096, 1.326, 12.674], [2.879, 0.58, 6.211], [7.801, 8.862, 13.519], [10.239, 5.67, 13.872], [4.71, 0.629, 8.185], [7.489, 8.835, 5.616], [8.333, 9.073, 15.072], [4.408, 0.924, 6.595], [5.159, 1.019, 15.006], [4.014, 2.198, 14.91], [7.22, 0.104, 7.672], [3.08, 2.488, 12.13], [5.75, 8.758, 8.489], [9.016, 5.047, 7.71], [2.831, 7.26, 6.655], [4.427, 3.309, 15.983], [1.654, 10.137, 10.868], [1.318, 0.357, 6.591], [1.547, 7.996, 7.382], [1.535, 3.78, 10.037], [0.413, 4.32, 14.394], [1.143, 5.334, 9.905], [7.268, 7.373, 6.296], [4.265, 6.544, 6.978], [7.801, 3.008, 14.287], [5.257, 3.793, 6.99], [1.049, 0.831, 8.128], [7.657, 4.536, 14.875], [5.643, 7.14, 6.336], [7.098, 10.354, 6.06], [4.109, 2.163, 10.902], [3.907, 8.624, 10.466], [0.276, 7.023, 7.664], [1.014, 0.195, 12.259], [3.907, 2.933, 13.455], [0.264, 2.893, 9.603], [8.124, 0.929, 5.399], [0.355, 6.409, 10.8], [7.337, 2.16, 17.325], [-0.212, 1.903, 22.894], [-0.212, 7.158, 22.893], [5.041, 3.056, 23.316], [9.901, 10.114, 17.501], [3.414, 0.748, 19.17], [8.542, 8.308, 23.317], [8.539, 9.743, 21.789], [-0.25, 0.67, 19.139], [2.045, 8.745, 15.677], [1.533, 8.306, 23.319], [6.788, 7.16, 22.898], [6.788, 0.654, 21.308], [3.288, 0.654, 21.306], [1.538, 4.492, 21.796], [5.039, 8.307, 23.325], [8.539, 5.866, 23.266], [4.955, 4.727, 19.688], [1.584, 10.408, 19.597], [2.731, 2.56, 18.468], [5.027, 6.522, 15.798], [3.402, 6.245, 19.25], [6.922, 0.966, 19.056], [6.816, 7.478, 17.565], [6.792, 3.38, 21.501], [3.288, 5.905, 21.311], [-0.209, 5.897, 21.313], [8.536, 9.928, 19.637], [-0.21, 3.371, 21.504], [3.288, 7.156, 22.897], [5.035, 0.616, 23.263], [1.537, 9.741, 21.788], [3.755, 7.266, 17.499], [-0.212, 8.621, 21.494], [1.541, 5.864, 23.267], [5.04, 4.496, 21.792], [2.706, 1.323, 15.323], [5.174, 8.768, 17.968], [6.193, 5.235, 14.63], [5.038, 9.744, 21.793], [8.542, 4.494, 21.795], [6.691, 6.097, 19.109], [1.578, 7.042, 19.091], [8.487, 7.243, 19.483], [3.62, 9.989, 15.381], [6.872, 10.065, 17.564], [1.536, 3.053, 23.324], [9.588, 1.082, 15.2], [3.289, 3.379, 21.507], [8.644, 1.982, 19.429], [5.162, 1.994, 18.978], [4.565, 3.598, 17.888], [5.101, 10.033, 19.663], [8.537, 0.613, 23.261], [3.289, 8.628, 21.508], [-0.212, 0.647, 21.309], [10.042, 7.41, 17.442], [3.253, 6.256, 15.104], [6.787, 5.906, 21.313], [2.794, 4.817, 17.758], [8.509, 8.615, 17.972], [8.539, 3.055, 23.321], [5.036, 5.865, 23.266], [4.244, 7.045, 12.697], [6.789, 1.91, 22.89], [-0.244, 6.196, 19.14], [6.788, 8.628, 21.506], [1.537, 0.611, 23.26], [3.287, 1.906, 22.892], [8.894, 3.388, 17.869], [5.113, 8.58, 15.837], [0.978, 9.533, 13.357], [1.643, 6.688, 16.585], [8.355, 10.427, 11.222], [5.24, 8.83, 12.319], [8.225, 4.565, 16.383], [8.454, 4.712, 19.34], [3.737, 9.441, 13.463], [7.346, 0.833, 15.405], [2.344, 7.656, 13.5], [3.745, 10.208, 17.513], [-0.029, 9.575, 15.328], [5.139, 7.355, 19.56], [4.766, 4.611, 10.912], [1.388, 4.5, 19.772], [5.635, 5.284, 17.418], [8.607, 5.495, 13.912], [0.279, 4.792, 17.625], [0.382, 6.95, 14.632], [9.94, 2.518, 13.766], [6.636, 7.742, 13.404], [5.832, 5.796, 12.304]]}, "notes_on_the_results": {"known_limit": "Where our DFT code holds a lanthanide's 4f shell in the core, it uses pslibrary's PAW files with an added f projector. That projector was set by agreement with VASP, so a repeat in VASP isn't wholly independent. "}, "run_times": ["melt and quench of 2 cells with the learned potential PET-MAD, 64 runs (164 atoms): 2,870 to 5,125 s each on 4 vCPUs (AMD EPYC).", "r²SCAN relaxation in our DFT code, 128 runs (164 atoms): 122 to 1,159 s each on 16 vCPUs (AMD EPYC, Intel Xeon).", "HSE06 single point in our DFT code, 4 runs (164 atoms): 461 to 818 s each on 16 vCPUs (AMD EPYC, Intel Xeon)."]}